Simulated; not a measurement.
{"series": "Core levels after adsorption of the methylaluminium chlorides on Ru(0001), with a full layer of H in fcc hollows", "what_changes": "the number of Cl", "about": "These values are gathered from the members' own records, and the series may have further members that aren't given here. A pair of members is compared in the methods that have both. The methods disagree on it if two put it in opposite orders, each by more than any stated margin, and it's otherwise too close to tell if one is within that margin. Signs are counted likewise. A percentage is null where the mean size is within the margin. Agreement between methods doesn't show that they're right.", "quantities": [{"quantity": "Al 2p3/2 binding energy from the Fermi level, in eV", "methods_and_checks": ["Plane-wave PAW DFT in VASP 6.6.1, as the difference of total energies with and without a core hole, corrected on a surface for the hole's periodic images. Each functional takes the same structure, which r²SCAN+rVV10 in our DFT code relaxed, mostly from a learned potential's proposal. Each element's binding energies are tied to one measured line, so the functionals' agreement on their size shows little, and it's their changes between members that test them. The runs have a frozen core, and on our test molecules r²SCAN's 2p shifts of Al, Si, P and S were on average 6 to 7% larger than all-electron PySCF's, by up to 0.6 eV, and some metals' were off by as large a share or more. A small shift whose initial- and final-state parts nearly cancel can be off by a larger one. A member with unlike atoms of an element gives the sort that its note names. Unless the quantity names an element, that atom can be of another element from one member to the next, as the one that binds comes first. Outside metals each face has its own zero, its vacuum level, so a change of binding energy between faces includes that of their potentials, and spectra wouldn't show it as it stands. Members can differ in their site and coverage, and their own records have the known errors."], "members": [{"member": "AlMeCl2", "note": "2p3/2 of Al in AlMeCl2, bonded to C and 2 Cl, and to Ru of the surface; its sort is unchecked against measurements", "r²SCAN": 73.23, "RPBE": 73.2, "PBEsol": 73.1}, {"member": "AlCl3", "note": "2p3/2 of Al in AlCl3, bonded to 3 Cl, and to Ru of the surface; its sort is unchecked against measurements", "r²SCAN": 73.67, "RPBE": 73.6, "PBEsol": 73.5}], "agreement": {"margin": 0.1, "all methods": {"on_each_member's_sign": {"agree": 2, "disagree": 0}, "on_each_pair's_order": {"agree": 1, "disagree": 0}}, "RPBE against r²SCAN": {"on_each_member's_sign": {"agree": 2, "disagree": 0}, "on_each_pair's_order": {"agree": 1, "disagree": 0}, "mean_difference": -0.05, "mean_absolute_difference_as_percent_of_the_mean_size": 0.1, "mean_absolute_difference_in_changes_between_members_as_percent_of_their_mean_size": 9.1}, "PBEsol against r²SCAN": {"on_each_member's_sign": {"agree": 2, "disagree": 0}, "on_each_pair's_order": {"agree": 1, "disagree": 0}, "mean_difference": -0.15, "mean_absolute_difference_as_percent_of_the_mean_size": 0.2, "mean_absolute_difference_in_changes_between_members_as_percent_of_their_mean_size": 9.1}}}, {"quantity": "shift of the named atom's line from the free molecule's, in eV", "methods_and_checks": ["Plane-wave PAW DFT in VASP 6.6.1, as the difference of total energies with and without a core hole, corrected on a surface for the hole's periodic images. Each functional takes the same structure, which r²SCAN+rVV10 in our DFT code relaxed, mostly from a learned potential's proposal. Each element's binding energies are tied to one measured line, so the functionals' agreement on their size shows little, and it's their changes between members that test them. The runs have a frozen core, and on our test molecules r²SCAN's 2p shifts of Al, Si, P and S were on average 6 to 7% larger than all-electron PySCF's, by up to 0.6 eV, and some metals' were off by as large a share or more. A small shift whose initial- and final-state parts nearly cancel can be off by a larger one. A member with unlike atoms of an element gives the sort that its note names. Unless the quantity names an element, that atom can be of another element from one member to the next, as the one that binds comes first. Outside metals each face has its own zero, its vacuum level, so a change of binding energy between faces includes that of their potentials, and spectra wouldn't show it as it stands. Members can differ in their site and coverage, and their own records have the known errors."], "members": [{"member": "AlMeCl2", "note": "2p3/2 of Al in AlMeCl2, bonded to C and 2 Cl, and to Ru of the surface; counted from free AlMeCl2's Al bonded to C and 2 Cl; its sort is unchecked against measurements", "r²SCAN": -3.31, "RPBE": -3.32, "PBEsol": -3.25}, {"member": "AlCl3", "note": "2p3/2 of Al in AlCl3, bonded to 3 Cl, and to Ru of the surface; counted from free AlCl3's Al bonded to 3 Cl; its sort is unchecked against measurements", "r²SCAN": -3.97, "RPBE": -3.95, "PBEsol": -3.88}], "agreement": {"margin": 0.1, "all methods": {"on_each_member's_sign": {"agree": 2, "disagree": 0}, "on_each_pair's_order": {"agree": 1, "disagree": 0}}, "RPBE against r²SCAN": {"on_each_member's_sign": {"agree": 2, "disagree": 0}, "on_each_pair's_order": {"agree": 1, "disagree": 0}, "mean_difference": 0.005, "mean_absolute_difference_as_percent_of_the_mean_size": 0.4, "mean_absolute_difference_in_changes_between_members_as_percent_of_their_mean_size": 4.5}, "PBEsol against r²SCAN": {"on_each_member's_sign": {"agree": 2, "disagree": 0}, "on_each_pair's_order": {"agree": 1, "disagree": 0}, "mean_difference": 0.075, "mean_absolute_difference_as_percent_of_the_mean_size": 2.1, "mean_absolute_difference_in_changes_between_members_as_percent_of_their_mean_size": 4.5}}}, {"quantity": "Cl 2p3/2 binding energy from the Fermi level, in eV", "methods_and_checks": ["Plane-wave PAW DFT in VASP 6.6.1, as the difference of total energies with and without a core hole, corrected on a surface for the hole's periodic images. Each functional takes the same structure, which r²SCAN+rVV10 in our DFT code relaxed, mostly from a learned potential's proposal. Each element's binding energies are tied to one measured line, so the functionals' agreement on their size shows little, and it's their changes between members that test them. The runs have a frozen core, and on our test molecules r²SCAN's 2p shifts of Al, Si, P and S were on average 6 to 7% larger than all-electron PySCF's, by up to 0.6 eV, and some metals' were off by as large a share or more. A small shift whose initial- and final-state parts nearly cancel can be off by a larger one. A member with unlike atoms of an element gives the sort that its note names. Unless the quantity names an element, that atom can be of another element from one member to the next, as the one that binds comes first. Outside metals each face has its own zero, its vacuum level, so a change of binding energy between faces includes that of their potentials, and spectra wouldn't show it as it stands. Members can differ in their site and coverage, and their own records have the known errors."], "members": [{"member": "AlMeCl2", "note": "2p3/2 of Cl in AlMeCl2, bonded to Al; its sort is unchecked against measurements", "r²SCAN": 198.01, "RPBE": 198.05, "PBEsol": 198.02}, {"member": "AlCl3", "note": "2p3/2 of Cl in AlCl3, bonded to Al; its sort is unchecked against measurements", "r²SCAN": 197.88, "RPBE": 197.92, "PBEsol": 197.92}], "agreement": {"margin": 0.1, "all methods": {"on_each_member's_sign": {"agree": 2, "disagree": 0}, "on_each_pair's_order": {"agree": 0, "disagree": 0, "too_close_to_tell": 1}}, "RPBE against r²SCAN": {"on_each_member's_sign": {"agree": 2, "disagree": 0}, "on_each_pair's_order": {"agree": 1, "disagree": 0}, "mean_difference": 0.04, "mean_absolute_difference_as_percent_of_the_mean_size": 0.0, "mean_absolute_difference_in_changes_between_members_as_percent_of_their_mean_size": 0.0}, "PBEsol against r²SCAN": {"on_each_member's_sign": {"agree": 2, "disagree": 0}, "on_each_pair's_order": {"agree": 0, "disagree": 0, "too_close_to_tell": 1}, "mean_difference": 0.025, "mean_absolute_difference_as_percent_of_the_mean_size": 0.0, "mean_absolute_difference_in_changes_between_members_as_percent_of_their_mean_size": 23.1}}}, {"quantity": "shift from the substrate's own line, of a surface atom that the species has changed, in eV", "methods_and_checks": ["Plane-wave PAW DFT in VASP 6.6.1, as the difference of total energies with and without a core hole, corrected on a surface for the hole's periodic images. Each functional takes the same structure, which r²SCAN+rVV10 in our DFT code relaxed, mostly from a learned potential's proposal. Each element's binding energies are tied to one measured line, so the functionals' agreement on their size shows little, and it's their changes between members that test them. The runs have a frozen core, and on our test molecules r²SCAN's 2p shifts of Al, Si, P and S were on average 6 to 7% larger than all-electron PySCF's, by up to 0.6 eV, and some metals' were off by as large a share or more. A small shift whose initial- and final-state parts nearly cancel can be off by a larger one. A member with unlike atoms of an element gives the sort that its note names. Unless the quantity names an element, that atom can be of another element from one member to the next, as the one that binds comes first. Outside metals each face has its own zero, its vacuum level, so a change of binding energy between faces includes that of their potentials, and spectra wouldn't show it as it stands. Members can differ in their site and coverage, and their own records have the known errors."], "members": [{"member": "AlMeCl2", "note": "3d5/2 of surface Ru bonded to 3 H and 9 Ru, and to Al of the species; its sort is unchecked against measurements", "r²SCAN": -0.24, "RPBE": -0.22, "PBEsol": -0.26}, {"member": "AlCl3", "note": "3d5/2 of surface Ru bonded to 3 H and 9 Ru, and to Al of the species; its sort is unchecked against measurements", "r²SCAN": -0.22, "RPBE": -0.21, "PBEsol": -0.26}], "agreement": {"margin": 0.1, "all methods": {"on_each_member's_sign": {"agree": 2, "disagree": 0}, "on_each_pair's_order": {"agree": 0, "disagree": 0, "too_close_to_tell": 1}}, "RPBE against r²SCAN": {"on_each_member's_sign": {"agree": 2, "disagree": 0}, "on_each_pair's_order": {"agree": 0, "disagree": 0, "too_close_to_tell": 1}, "mean_difference": 0.015, "mean_absolute_difference_as_percent_of_the_mean_size": 6.5, "mean_absolute_difference_in_changes_between_members_as_percent_of_their_mean_size": null}, "PBEsol against r²SCAN": {"on_each_member's_sign": {"agree": 2, "disagree": 0}, "on_each_pair's_order": {"agree": 0, "disagree": 0, "too_close_to_tell": 1}, "mean_difference": -0.03, "mean_absolute_difference_as_percent_of_the_mean_size": 13.0, "mean_absolute_difference_in_changes_between_members_as_percent_of_their_mean_size": null}}}]}